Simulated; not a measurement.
{"formula": "TlSrInCl6", "space_group": "P-31c", "property": "spin–orbit splittings at the band edges", "method": {"name": "r²SCAN with spin–orbit coupling", "program": "dft", "known_error": "In our tests on 11 semiconductors with no atom heavier than tellurium, r²SCAN's split-off energies were typically 5% under the measured ones (in Carrier and Wei, arXiv:cond-mat/0403409), while its gaps are usually too narrow, and its spin splittings have had only one test against measurement (Sakano et al., arXiv:1205.3005)."}, "notes": ["The bands, and so the gap, were made self-consistent with spin–orbit coupling, with no atom moved.", "The crystal has an inversion, which with time reversal keeps every level twofold, so no band's spins are split.", "The remaining notes are on the crystal's structure and ground state.", "Without spin–orbit coupling, the gap in r²SCAN+rVV10 of a halide of Tl or Pb is typically about 10% too narrow."], "values": {"r²SCAN_gap_without_the_coupling_eV": 3.64, "r²SCAN_gap_with_the_coupling_eV": 3.59, "valence_top_at": "Γ", "conduction_bottom_at": "M", "valence_spin_splitting_meV": 0, "valence_spin_splitting_coefficient_α_eV_Å": 0, "conduction_spin_splitting_meV": 0, "conduction_spin_splitting_coefficient_α_eV_Å": 0}, "structure": {"cell": {"a": 7.173, "c": 12.66}, "sites": [["Tl", "2b", 0, 0, 0], ["Sr", "2c", "1/3", "2/3", 0.25], ["In", "2d", "2/3", "1/3", 0.25], ["Cl", "12i", 0.0379, 0.3884, 0.6335]], "relaxed_in": "r²SCAN+rVV10", "starting_structure": "a calculated one from the Alexandria database"}, "ground_state": {"method": "r²SCAN+rVV10", "program": "dft", "energy_above_hull_meV_per_atom": 53, "magnetic_order": "none"}, "notes_on_the_results": {"notes": ["Without the coupling, neither edge is a threefold level that lies clear of the other bands, so no split-off energy is given."]}, "run_times": {"this_property": ["r²SCAN single point, 2 runs (18 atoms): 29 s (75 k-points) and 31 s (32 k-points) on 4 vCPUs (Intel Xeon).", "r²SCAN single point with band energies (18 atoms, 32 k-points, bands at 25 k-points): 13 s on 16 vCPUs (Intel Xeon).", "r²SCAN single point with band energies (18 atoms, 32 k-points, bands at 9 k-points): 30 s on 4 vCPUs (Intel Xeon).", "r²SCAN+SOC single point with band energies (18 atoms, 32 k-points, with a search for the band edges over many further k-points): 20 s on 16 vCPUs (Intel Xeon).", "Together these used 15 vCPU-minutes."]}}